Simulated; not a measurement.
{"formula": "Tl2ZnPdF6", "space_group": "P4/mmm", "property": "electric field gradients and quadrupole couplings", "method": {"name": "r²SCAN", "program": "dft", "known_error": "In our tests on 74 crystals, none a known magnet or with a U, 83 quadrupole couplings lay typically 10% from the measured ones, but small ones can be far off, and in four salts with nearly degenerate d orbitals Fe's Mössbauer splittings were mostly 1.6 to 3 times too large."}, "notes": ["The gradients are for atoms at rest. Vzz is the tensor's principal value of largest size. A coupling is the size of eQVzz/h, for the isotope's tabulated quadrupole moment Q (Stone, IAEA, INDC(NDS)-0833, 2021). A site's number counts its element's sites in the structure's order.", "Spin–orbit coupling is left out, which can move the gradients at and beside Tl. In our tests it moved some heavy elements' by next to nothing, and Bi's in Bi₂Se₃ by over half.", "We haven't compared a gradient at Tl with measurement, so the known error doesn't cover it.", "The gradients are those of the magnetic state, whose order, uneven filling of the orbitals or slight distortion can give a site a gradient or an asymmetry that the structure's symmetry forbids. Where it makes a site's atoms differ, the largest is given. An NQR line leaves out the hyperfine field of that order, which would split it.", "The remaining notes are on the crystal's structure and ground state.", "r²SCAN can choose the wrong magnetic order, or give one to a crystal that really has none."], "caution": "The crystal's structure or ground state is in some doubt; see the notes after the results.", "values": {"sites": {"Tl": {"Vzz_1e21_V_per_m2": -0.45, "asymmetry": 0.0}, "Zn": {"Vzz_1e21_V_per_m2": -3.55, "asymmetry": 0.0, "Vzz_axis": "along c (towards a neighbouring F)", "isotope": "67Zn", "quadrupole_coupling_size_MHz": 10.5, "highest_NQR_line_MHz": 3.14}, "Pd": {"Vzz_1e21_V_per_m2": null}, "F1": {"Vzz_1e21_V_per_m2": 14.8, "asymmetry": 0.01}, "F2": {"Vzz_1e21_V_per_m2": 8.44, "asymmetry": 0.07}, "F3": {"Vzz_1e21_V_per_m2": 11.6, "asymmetry": 0.0}}}, "structure": {"cell": {"a": 4.236, "c": 8.36}, "sites": [["Tl", "2g", 0, 0, 0.2445], ["Zn", "1c", 0.5, 0.5, 0], ["Pd", "1d", 0.5, 0.5, 0.5], ["F", "2e", 0, 0.5, 0.5], ["F", "2f", 0, 0.5, 0], ["F", "2h", 0.5, 0.5, 0.2362]], "relaxed_in": "r²SCAN", "starting_structure": "a calculated one, made by putting other elements into a structure from the Materials Project or the Crystallography Open Database and relaxing it with the learned potential PET-OMat"}, "ground_state": {"method": "r²SCAN", "program": "dft", "energy_above_hull_meV_per_atom": 8, "magnetic_order": "antiferromagnetic"}, "notes_on_the_results": {"notes": ["In 10²¹ V/m², Vzz comes out as +5.14 (asymmetry 0.00) at Pd. That isn't given as a value, since it's what is left of large parts that cancel, on which our codes have disagreed.", "The remaining notes are on the crystal's structure and ground state.", "Without a U, the gap in r²SCAN of a compound with moments on an open d shell can be several times too narrow."]}, "run_times": {"this_property": ["r²SCAN single point with electric field gradients (20 atoms, 150 k-points, spin-polarised): 19 s on 16 vCPUs (Intel Xeon)."]}}